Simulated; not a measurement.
{"formula": "ScFe4Si2", "space_group": "Pnnm", "property": "orbital make-up of the electronic states", "method": {"name": "r²SCAN, with Löwdin's projections of the states", "program": "our DFT code", "known_error": "In our tests on 61 crystals, our DFT code and VASP agreed within 0.05 eV on a centre and 1 point on a share nine times in ten, but another choice of orbitals often changes a share by 10 to 60% of itself, and typically moves a centre by 0.1 eV, or by 0.3 for an early metal's d and 0.7 for a metal's p."}, "notes": ["Our DFT code projects the states on free atoms' orbitals, made orthogonal by Löwdin's method, and our own script averages over energy, so counts and shares are approximate.", "A shell's centre is the mean energy of the middle 80% of its filled states, over all its element's atoms, and its marks are the means around their 10% and 90% points. Its count includes its share of the bonds, so a formally empty shell has one too.", "Energies are from the Fermi level, and states are counted down to −12 eV, or −17 for Sc 3d and Si 3p. A shell may have gaps between its marks, so its centre is a mean and needn't be a level. Weight in a distant band can pull a mark far out, and the centre too.", "Densities of states are of both spins, and are converged to about 5%, except beside narrow peaks and in dips. Those at the Fermi level are averaged over about 0.1 eV, so beside a steep edge they take in its tail.", "The rest of the states lies in shells that aren't named, such as most elements' outer s, or in no orbital, as between the atoms. Most metals' empty p shells aren't projected on, so their neighbours' counts and shares take in part of that weight.", "The d shell of Sc is wide enough to take in part of the neighbours' states, so its weight in the filled states and at the Fermi level can be too high.", "The remaining notes are on the crystal's structure and ground state.", "r²SCAN puts the magnetic metals Cr, Fe and Co too low in energy beside many of their compounds, so one that has been made can seem unstable, most of all where that element is among its competing phases.", "r²SCAN can give a metal moments that are too large, or that the real one lacks, and can choose the wrong order."], "values": {"filled_shells": {"Sc 3d": {"electrons_per_atom": 2.0, "centre_eV": -2.17, "lower_mark_eV": -6.4, "upper_mark_eV": -0.4}, "Fe 3d": {"electrons_per_atom": 6.8, "centre_eV": -2.49, "lower_mark_eV": -4.5, "upper_mark_eV": -0.7}, "Si 3p": {"electrons_per_atom": 3.3, "centre_eV": -3.72, "lower_mark_eV": -5.8, "upper_mark_eV": -1.2}}, "states_at_the_fermi_level_per_eV_per_atom": 0.49, "mean_states_per_eV_per_atom_in_ranges_from_the_fermi_level": {"−1.5 to 0 eV": 1.0, "−0.3 to 0 eV": 0.62, "0 to 0.3 eV": 0.33, "0 to 1.5 eV": 0.65}, "shares_at_the_fermi_level_percent": {"Fe 3d": 66, "Sc 3d": 11, "Si 3p": 10, "the rest": 13}, "states_at_the_fermi_level_per_eV_per_atom_of_its_element": {"Sc 3d": 0.38, "Fe 3d": 0.57, "Si 3p": 0.17}}, "structure": {"cell": {"a": 6.451, "b": 7.336, "c": 3.899}, "sites": [["Sc", "2a", 0, 0, 0], ["Fe", "4g", 0.1512, 0.3887, 0], ["Fe", "4g", 0.423, 0.151, 0], ["Si", "4g", 0.2641, 0.697, 0]], "relaxed_in": "r²SCAN", "starting_structure": "a calculated one from the Materials Project"}, "ground_state": {"method": "r²SCAN", "program": "our DFT code", "energy_above_hull_meV_per_atom": 21, "magnetic_order": "antiferromagnetic"}, "notes_on_the_results": {"notes": ["Within 1.5 eV of the Fermi level the density of states, per eV and atom and averaged over about 0.1 eV, is highest (1.64) at −1.25 eV. Within 1.5 eV of the Fermi level it is lowest (0.23) at +0.30 eV.", "The remaining notes are on the crystal's structure and ground state.", "The crystal's relaxation began in space group P4_2/mnm with 14 atoms in the primitive cell, and didn't keep that symmetry."]}, "run_times": {"this_property": ["Our DFT code, r²SCAN single point with density of states (14 atoms, 270 k-points, 1,530-point k-mesh for the density of states, spin-polarised): 2.2 min on 16 vCPUs (AMD EPYC)."]}}